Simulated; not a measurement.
{"property": "migration barrier of a dopant or an impurity", "host": "TiC", "host_structure": "rock-salt", "guest": "F", "defect": "interstitial F", "definition": "The highest point of the lowest path that was found on which the guest can travel without end in at least one direction, counted from the defect's lowest form (a form is a relaxed local minimum). As for diffusion in equilibrium, the path needn't pass through that form, though a guest that starts there has to get out of it first. The guest may take a host atom's site while that atom stays beside it (within 3.3 Å for the lowest form, unless the path has a lower one, and about 4.7 Å on the way). It leaves out the energy to form the defect, and any trapping at others.", "method": "Plane-wave PAW DFT in our DFT code, on the host's r²SCAN lattice, with the supercell fixed and all atoms free. Forms were relaxed from many starts and joined by climbing-image elastic bands, in r²SCAN at 420 eV, in 128 sites with 2×2×2 k-points. In all it took 43 relaxations and 39 bands in r²SCAN. r²SCAN's barrier is from single points on the deciding structures, at 520 eV with 4×4×4 k-points. It has no spin polarisation. There is no zero-point, thermal, spin–orbit or added dispersion term.", "known_errors": "r²SCAN missed 13 measured barriers of H, C, N and O in elemental metals by 0.18 eV on average (at worst 0.60 too high). No compound was checked. The search can miss a lower form or path. A second one, with other random starts and twice the effort, moved 3 of 97 barriers by over 0.1 eV. VASP, on the same structures, came within 0.02 eV of 18 r²SCAN barriers of closed-shell defects in hosts with a gap, on average, and 0.11 at worst.", "migration_barrier_eV": {"r2SCAN": 4.7}, "r2SCAN_barrier_is_for_travel": "in all three dimensions", "directions": {"about": "These are r²SCAN's as relaxed, and those by extent count from form A. Directions and planes are in the conventional cell, and stand for their equivalents, which together may span more dimensions than one path does. All but the lowest had a lighter search, and so are upper bounds.", "r2SCAN_barriers_by_extent_of_travel_eV": {"in all three dimensions": 4.71}, "if_it_never_rests_on_a_host_site": {"r2SCAN_barrier_eV": 0.62, "from_a_form_whose_r2SCAN_energy_is_eV": 4.09, "which_is": "F between the sites. Nearest to the guest are 4 Ti at 1.98 Å and 4 C at 2.12 Å."}}, "path": {"about": "Structures and energies here are r²SCAN's as relaxed, before the final single points, and energies count from form A. A letter stands for all of a form's copies by symmetry, and a hop may be taken either way. Up to five of the lowest forms are listed, with those on the path. Other atoms than those named may lie well off their sites.", "forms": {"A": {"r2SCAN_energy_eV": 0.0, "is": "F on a site of C, with a displaced C atom 2.5 Å from it. Nearest to the guest are 3 Ti at 2.17 to 2.18 Å, 1 C at 2.46 Å and 3 Ti at 2.47 to 2.48 Å."}, "B": {"r2SCAN_energy_eV": 0.31, "is": "F 0.3 Å from a site of C, with a displaced C atom 2.4 Å from it. Nearest to the guest are 3 Ti at 2.14 to 2.15 Å, 1 C at 2.43 Å and 3 Ti at 2.48 to 2.58 Å."}, "C": {"r2SCAN_energy_eV": 1.46, "is": "F on a site of C, with a displaced C atom 2.6 Å from it. Nearest to the guest are 6 Ti at 2.22 to 2.48 Å and 1 C at 2.57 Å."}, "D": {"r2SCAN_energy_eV": 4.09, "is": "F between the sites. Nearest to the guest are 4 Ti at 1.98 Å and 4 C at 2.12 Å."}, "E": {"r2SCAN_energy_eV": 4.4, "is": "F between the sites. Nearest to the guest are 1 C at 1.46 Å and 3 Ti at 1.99 Å."}}, "hops": [{"hop": 1, "between": ["D", "E"], "largest_moves": "F by 0.8 Å", "r2SCAN_energies_along_it_eV": [4.09, 4.28, 4.57, 4.46, 4.4]}, {"hop": 2, "between": ["E", "E"], "largest_moves": "F by 1.2 Å", "r2SCAN_energies_along_it_eV": [4.4, 4.53, 4.71, 4.52, 4.4], "is_the_highest": true}], "a_sequence_of_hops_that_repeats": [1, 2, 1], "at_the_highest_saddle": "Nearest to the guest are 1 C at 1.43 Å and 2 Ti at 1.94 Å.", "r2SCAN_top_of_the_lowest_path_found_that_passes_through_A_as_relaxed_eV": 4.75}, "r2SCAN_as_relaxed_by_sites_in_the_supercell_eV": {"128": 4.71}, "structures": {"about": "The cells are the host's r²SCAN ones. The atoms are those within 4.5 Å of the guest, in Å from it, as r²SCAN relaxed them. The saddle needn't lie beside the lowest form.", "space_group": "Fm-3m (225)", "conventional_cell_ang": [[4.328, 0.0, 0.0], [0.0, 4.328, 0.0], [0.0, 0.0, 4.328]], "supercell_ang": [[0.0, 8.655, 8.655], [8.655, 0.0, 8.655], [8.655, 8.655, 0.0]], "lowest_form": ["F 0.00 0.00 0.00", "Ti 0.12 2.17 0.12", "Ti 0.12 -0.12 -2.18", "Ti -2.18 -0.12 0.12", "C 1.42 -1.42 1.42", "Ti 2.47 -0.05 0.04", "Ti 0.04 -0.05 2.47", "Ti 0.04 -2.48 0.04", "C 0.12 2.03 -2.03", "C -2.03 2.03 0.12", "C -2.03 -0.13 -2.03", "C 0.13 2.02 2.29", "C 2.29 2.02 0.13", "C 2.29 -0.13 -2.03", "C -2.03 -0.13 2.29", "C 0.13 -2.29 -2.03", "C -2.03 -2.29 0.13", "C 2.19 -0.31 2.19", "C 0.30 -2.20 2.19", "C 2.19 -2.20 0.30", "Ti -2.04 2.03 -2.04", "Ti 2.29 2.03 -2.04", "Ti -2.04 2.03 2.29", "Ti -2.04 -2.30 -2.04", "Ti 2.28 2.04 2.28", "Ti 2.28 -2.28 -2.04", "Ti -2.04 -2.28 2.28", "C 0.13 4.19 0.13", "C 0.13 -0.14 -4.20", "C -4.20 -0.14 0.13", "Ti 2.53 -2.54 2.53", "C 4.46 -0.14 0.13", "C 0.13 -0.14 4.46", "C 0.13 -4.47 0.13"], "highest_saddle": ["F 0.00 0.00 0.00", "C 0.00 -1.01 -1.01", "Ti 0.00 -0.78 1.77", "Ti 0.00 1.77 -0.78", "C 0.00 1.59 1.59", "Ti -2.19 -0.73 -0.73", "Ti 2.19 -0.72 -0.72", "C -2.14 -0.68 1.50", "C -2.14 1.50 -0.68", "C 2.14 -0.68 1.50", "C 2.14 1.50 -0.68", "Ti -2.14 1.50 1.50", "Ti 2.15 1.50 1.50", "Ti 0.00 -2.97 -0.70", "Ti 0.00 -0.70 -2.97", "C 0.00 -2.85 1.51", "C 0.00 1.51 -2.85", "C -2.18 -2.87 -0.68", "C -2.18 -0.68 -2.87", "C 2.18 -2.87 -0.68", "C 2.18 -0.68 -2.87", "C 0.00 -0.69 3.73", "C 0.00 3.73 -0.69", "Ti -2.16 -2.85 1.50", "Ti -2.16 1.50 -2.85", "Ti 2.16 -2.85 1.50", "Ti 2.16 1.50 -2.85", "Ti 0.00 1.52 3.68", "Ti 0.00 3.68 1.52", "C 0.00 -2.86 -2.86", "Ti -2.19 -0.68 3.69", "Ti -2.19 3.69 -0.68", "Ti 2.19 -0.68 3.69", "Ti 2.19 3.69 -0.68", "C -4.30 -0.69 -0.69", "C 4.30 -0.69 -0.69"]}, "warnings_in_any_run_including_those_set_aside": {"cutoff_below_recommended": "The cutoff of 420 eV is below the recommended 500 eV.", "neb_end_point": "The last end point is at least 0.273 eV higher than another geometry on the same side of the energy maximum, so the barrier from this end point is underestimated.", "changed_orbitals": "An atom's p, d or f electrons moved to other orbitals or atoms between two SCF runs."}, "run_times": ["a stretch of the search, which is many r²SCAN relaxations and elastic bands, in our DFT code, 5 runs (129 atoms): 3,632 to 6,668 s each on 16 vCPUs (AMD EPYC).", "r²SCAN single point, at the higher cutoff and on the finer mesh, in our DFT code, 4 runs (129 atoms): 306 to 360 s each on 16 vCPUs (AMD EPYC)."]}